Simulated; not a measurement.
{"formula": "Ba6GaN", "space_group": "R-3", "property": "relaxed structure and formation energy", "method": {"name": "r²SCAN", "program": "dft", "known_error": "On alloys and other crystals with few anions or none in our tests, it missed measured formation enthalpies by 0.05 eV per atom and volumes by 1.5% on average. Its competing phases and elements may have used any of our builds. Put on one zero, their energies agreed within 0.13 meV per atom in nine of ten, but about one magnetic run in fifty ended in another state."}, "notes": ["A learned potential took the relaxation's first steps, and DFT finished it. No distortion of lower symmetry was looked for, except any that an order of spins or orbitals brings, so the crystal may be unstable against one.", "Our list of phases has no other structure of this formula, so none was compared."], "structure": {"cell": {"a": 7.768, "c": 21.518}, "sites": [["Ba", "18f", 0.0118, 0.2969, 0.4234], ["Ga", "3a", 0, 0, 0], ["N", "3b", 0, 0, 0.5]], "relaxed_in": "r²SCAN", "before_relaxation": {"source": "a calculated one from the Alexandria database", "space_group": "R-3", "cell": {"a": 7.733, "c": 21.628}, "sites": [["Ba", "18f", 0.0152, 0.3027, 0.4234], ["Ga", "3a", 0, 0, 0], ["N", "3b", 0, 0, 0.5]]}}, "values": {"formation_energy_eV_per_atom": null, "energy_above_hull_meV_per_atom": null, "cohesive_energy_eV_per_atom": 2.75, "band_gap_eV": 0.0, "states_at_fermi_level_per_eV_per_atom": null, "unenhanced_sommerfeld_coefficient_mJ_per_K2_per_mol_of_atoms": null, "density_g_per_cm3": 4.02, "volume_Å3_per_atom": 46.86, "magnetic_order": "antiferromagnetic", "kind_of_order_is_decided_in_this_method": true, "net_moment_μB_per_formula_unit": 0.0, "dimensions_of_bonding": 3, "is_polar": false, "nearest_neighbours_Å": {"Ba–N": 2.8, "Ba–Ga": 3.43}, "neighbours": {"Ba": "1 N at 2.80 Å and 1 Ga at 3.43 Å (N–Ba–Ga 134°)", "Ga": "6 Ba at 3.43 Å [octahedron]", "N": "6 Ba at 2.80 Å [NBa₆ octahedron]"}, "shortest_distances_of_other_pairs_Å": {"Ba–Ba": 3.92}, "lowest_mixture_of_other_formulas": null, "energy_above_that_mixture_meV_per_atom": null}, "notes_on_the_results": {"notes": ["The hull is built from a list of measured and predicted phases of these elements, in the same method. Most of those were relaxed by a learned potential and then loosely by DFT, which in a few left the potential's cell as it was. Unlike the crystal, the competing phases and elements weren't searched for opposed orders of spins that no one atom holds, which could lower some of them.", "The formation energy is relative to bcc Ba, α-Ga and N₂ molecules. The magnetic state that is counted for Ba may not be the lowest in this method, and a lower one would raise the formation energy.", "Each spin is spread over several atoms or lies between them. The spin density's absolute value adds up to 3.23 μB per formula unit, and the moments within atomic spheres, without their signs, to 0.20. The state that counts as parallel spins has a net moment of 1.89 μB per formula unit. DFT often gives a metal weak moments that the real one lacks, so this one's may not be real.", "It has no gap, as the valence and conduction bands overlap, by at least 0.14 eV.", "No value is given for the states at the Fermi level or the Sommerfeld coefficient, since the states vary too steeply with energy there for an average to describe them."]}, "run_times": {"relaxation_and_ground_state": ["The learned potential PET-MAD, first guess at the structure, which DFT may not use (8 atoms): 12 s on 4 vCPUs (Intel Xeon).", "r²SCAN single point, 5 runs (8 atoms): from 6 s (5×5×5 k-mesh, light settings) to 58 s (128 k-points, spin-polarised, light settings) on 4 vCPUs, summing to 2.7 min.", "r²SCAN single point, 3 runs (16 atoms, 64 k-points, spin-polarised, light settings): 14 s to 1.9 min each on 16 vCPUs, summing to 3.0 min.", "r²SCAN relaxation, 5 runs: from 8 s (8 atoms, 100 k-points, 6 steps) to 4.7 min (16 atoms, 75 k-points, spin-polarised, 8 steps) on 16 vCPUs, summing to 7.2 min.", "r²SCAN single point, 15 runs (spin-polarised): from 12 s (8 atoms, 50 k-points, light settings) to 7.3 min (16 atoms, 32 k-points, light settings) on 4 vCPUs (Intel Xeon), summing to 28 min.", "r²SCAN single point, 4 runs (16 atoms, 200 k-points, spin-polarised): 3.9 to 9.9 min each on 16 vCPUs (Intel Xeon), summing to 24 min.", "r²SCAN relaxation, 2 runs (8 atoms, spin-polarised): 2.2 min (100 k-points, 5 steps) and 2.8 min (320 k-points, 2 steps) on 4 vCPUs (Intel Xeon).", "r²SCAN single point with band energies, 2 runs (8 atoms, 320 k-points, spin-polarised): 2.6 min (bands at 41 k-points) and 4.0 min (bands at 138 k-points) on 4 vCPUs (Intel Xeon).", "Together these used 12 vCPU-hours."]}}